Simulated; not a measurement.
{"formula": "Rh2AgB", "space_group": "R3m", "property": "relaxed structure and formation energy", "method": {"name": "r²SCAN", "program": "dft", "known_error": "On alloys and other crystals with few anions or none in our tests, it missed measured formation enthalpies by 0.05 eV per atom and volumes by 1.5% on average. Its competing phases and elements may have used any of our builds. Put on one zero, their energies agreed within 0.13 meV per atom in nine of ten, but about one magnetic run in fifty ended in another state."}, "notes": ["A learned potential took the relaxation's first steps, and DFT finished it. No distortion of lower symmetry was looked for, except any that an order of spins or orbitals brings, so the crystal may be unstable against one.", "The hull is built from a list of measured and predicted phases of these elements, in the same method. Most of those were relaxed by a learned potential and then loosely by DFT, which in a few left the potential's cell as it was.", "In our tests the cohesive energies of 22 transition metals missed by 0.4 eV per atom on average, and a compound carries its elements' errors in proportion.", "The states at the Fermi level are averaged over about 0.1 eV.", "A label such as Rh1 counts that element's sites, in the structure's order.", "The formation energy is relative to fcc Rh, fcc Ag and α-rhombohedral B.", "Our list of phases has no other structure of this formula, so none was compared."], "values": {"formation_energy_eV_per_atom": -0.155, "energy_above_hull_meV_per_atom": 82, "cohesive_energy_eV_per_atom": 5.14, "band_gap_eV": 0.0, "states_at_fermi_level_per_eV_per_atom": 0.49, "unenhanced_sommerfeld_coefficient_mJ_per_K2_per_mol_of_atoms": 1.16, "density_g_per_cm3": 10.31, "volume_Å3_per_atom": 13.07, "magnetic_order": "none", "dimensions_of_bonding": 3, "is_polar": true, "nearest_neighbours_Å": {"Rh–B": 2.1, "Rh–Ag": 2.87}, "neighbours": {"Rh1": "3 B at 2.11 Å, 9 Rh (6 at 2.88 and 3 at 3.07 Å) and 3 Ag at 2.89 Å", "Rh2": "3 B at 2.10 Å, 3 Ag at 2.87 Å and 9 Rh (6 at 2.88 and 3 at 3.07 Å)", "Ag": "6 Rh (3 at 2.87 and 3 at 2.89 Å) and 6 Ag at 2.88 Å [anticuboctahedron]", "B": "6 Rh (3 at 2.10 and 3 at 2.11 Å) [BRh₆ octahedron, angles 86 to 94°]"}, "lowest_mixture_of_other_formulas": [{"formula": "Rh2B", "space_group": "P2_1/m", "share_of_atoms": 0.75, "formation_energy_eV_per_atom": -0.316, "structure_is_from": "our own calculations"}, {"formula": "Ag", "share_of_atoms": 0.25}], "energy_above_that_mixture_meV_per_atom": 82}, "structure": {"cell": {"a": 2.877, "c": 21.877}, "sites": [["Rh", "3a", 0, 0, 0], ["Rh", "3a", 0, 0, 0.2156], ["Ag", "3a", 0, 0, 0.4416], ["B", "3a", 0, 0, 0.6075]], "relaxed_in": "r²SCAN", "before_relaxation": {"source": "a calculated one from the Alexandria database", "space_group": "R3m", "cell": {"a": 2.888, "c": 22.292}, "sites": [["Rh", "3a", 0, 0, 0], ["Rh", "3a", 0, 0, 0.2152], ["Ag", "3a", 0, 0, 0.4414], ["B", "3a", 0, 0, 0.6073]]}}, "notes_on_the_results": {"notes": ["No lower state came from starting with parallel or opposed spins."]}, "run_times": {"relaxation_and_ground_state": ["The learned potential PET-MAD, first guess at the structure, which DFT may not use (4 atoms): 12 s on 4 vCPUs (Intel Xeon).", "r²SCAN single point, 9 runs: from 7 s (4 atoms, 722 k-points, light settings) to 23 s (8 atoms, 361 k-points, spin-polarised, light settings) on 4 vCPUs (Intel Xeon), summing to 2.0 min.", "r²SCAN single point, 2 runs (8 atoms, 392 k-points, spin-polarised, light settings): 15 to 23 s each on 16 vCPUs (Intel Xeon).", "r²SCAN relaxation (4 atoms, 784 k-points, 6 steps): 19 s on 4 vCPUs (Intel Xeon).", "r²SCAN relaxation (4 atoms, 4,563 k-points, 7 steps): 33 s on 16 vCPUs (Intel Xeon).", "r²SCAN single point with band energies (4 atoms, 1,024 k-points, bands at 507 k-points): 20 s on 4 vCPUs (Intel Xeon).", "Together these used 30 vCPU-minutes."]}}